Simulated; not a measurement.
{"formula": "Mg2Pt3O8", "space_group": "C2/m", "property": "point defect", "of": {"defect": "Sc on Mg's site"}, "method": {"name": "HSE06 supercell at one k-point, with the atoms held where r²SCAN left them after a search in PBEsol, and corrected for its size", "program": "VASP 6.6.1, with our DFT code for the band gap and the permittivities, and pydefect 0.10.1 for the correction"}, "notes": ["Charges from +1 to −1 were calculated, in a supercell of 78 atoms whose images lie 9.6 Å apart. There, at one mean-value k-point, away from Γ, VASP relaxed eleven defect structures with PBEsol, and then, with r²SCAN, the best at each charge that the defect held. A relaxation stops, often at its first step in the second functional, once it is predicted to gain under 4 meV more in the first or 8 meV in the second, and that gain is counted. One that runs out of steps may have up to 50 meV left. The size correction (after Kumagai and Oba) uses a static permittivity of 7.3 to 10.3 by axis.", "VASP then ran HSE06 on three of the defect's structures and on the perfect cell, with the atoms held. Those are the states that were stable in r²SCAN or might become so, with any other spin that lay lowest in PBEsol but that neither of the two could hold, and the hybrid hasn't tested any other charge. The valence-band top is the perfect cell's highest level, moved by r²SCAN's step from its k-point to the true top, and the gap of 3.0 eV is HSE06's by our DFT code. These values leave out spin–orbit coupling, which widens the ground state's gap by 0.04 eV.", "Where Sc has a partly filled d or f shell, its levels are less sure, since its structures and spins come from semilocal functionals, and a hybrid too can misplace such a shell.", "Only the nearest neighbours are listed, so longer bonds may be left out.", "In such a compound of Pt, HSE06's gap may be too wide as well as too narrow, and the levels' depths err with it.", "The remaining notes are on the crystal's structure and ground state.", "In our tests on compounds of Rh, Ir, Pd, Pt or Au with oxygen or a halogen, the gap in r²SCAN was typically 30 to 50% narrower than HSE06's, which may itself be too wide."], "structure": {"cell": {"a": 9.634, "b": 6.03, "c": 5.297, "beta": 100.75}, "sites": [["Mg", "4i", 0.2976, 0, 0.9202], ["Pt", "2a", 0, 0, 0], ["Pt", "4h", 0, 0.2516, 0.5], ["O", "4i", 0.1046, 0, 0.3645], ["O", "4i", 0.3961, 0, 0.6274], ["O", "8j", 0.1224, 0.2276, 0.8574]], "relaxed_in": "r²SCAN", "starting_structure": "a calculated one from the Alexandria database"}, "values": {"host_band_gap_eV": 3.04, "stable_charges": [1, 0, -1], "transition_levels": [{"charges": "+1/0", "above_valence_band_eV": 1.99, "below_conduction_band_eV": 1.05}, {"charges": "0/-1", "above_valence_band_eV": 2.25, "below_conduction_band_eV": 0.79}]}, "ground_state": {"method": "r²SCAN", "program": "our DFT code", "energy_above_hull_meV_per_atom": 35, "magnetic_order": "none"}, "notes_on_the_results": {"notes": ["As the Fermi level rises through the gap, the defect's charge goes from +1 to 0, then −1. (+1/0) lies 1.99 eV above the valence-band top and 1.05 eV below the conduction-band bottom. (0/−1) lies 2.25 eV above the valence-band top and 0.79 eV below the conduction-band bottom.", "Counting from the valence-band top, the study from r²SCAN's energies, in the same gap, has (+1/0) at 2.01 eV; (0/−1) at 2.21 eV.", "At a charge of +1, it has 5 O at 1.95 to 2.16 Å, where Mg had 5 O at 1.96 to 2.15 Å. At a charge of 0, with one unpaired electron and 59% of the atoms' spin on one Pt, it has 5 O at 1.97 to 2.16 Å, where Mg had 5 O at 1.96 to 2.15 Å. At a charge of −1, it has 5 O at 2.00 to 2.25 Å, where Mg had 5 O at 1.96 to 2.15 Å, and 2 O atoms have moved 0.6 to 0.7 Å off their sites.", "The remaining notes are on the crystal's structure and ground state.", "Another structure of this formula, one built by analogy with a form of Ca₂Pt₃O₈, in space group R-3m, lies 8 meV per atom below the crystal."], "on_the_method": {"known_error": "Twenty donors' levels were 0.13 eV from measured ones on average, but the eight deeper than 0.1 eV were 0.3 off and the worst 1.2."}}, "run_times": {"this_property": ["Our DFT code, r²SCAN single point (13 atoms, 72 k-points): 11 s on 4 vCPUs (Intel Xeon).", "Our DFT code, HSE06 single point with band energies (13 atoms, 75 k-points, bands at 6 k-points): 98 s on 16 vCPUs (Intel Xeon).", "Our DFT code, r²SCAN single point with band energies (13 atoms, 135 k-points, bands at 4 k-points): 14 s on 4 vCPUs (Intel Xeon).", "Our DFT code, r²SCAN DFPT Γ-point phonons, permittivity and Born charges with their ground state (13 atoms, 5×5×5 k-mesh, further k-points of its own for the field's response): 51 s on 16 vCPUs (AMD EPYC).", "pydefect, finite-size charge corrections, 12 runs: 2 to 3 s each on 4 vCPUs, summing to 28 s.", "Its runs, timed or not, include those on the perfect crystal, and the semilocal search for the defect's structures."]}}